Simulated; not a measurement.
{"formula": "Na2CuMgF6", "space_group": "P2_1/c", "property": "refractive index and optical absorption", "method": {"name": "r²SCAN by independent particles, moved to HSE06's gap, without excitons, local fields, phonons or spin–orbit coupling", "program": "dft", "known_error": "We have no test on magnets, and in our tests on 54 other crystals with direct gaps over 1.2 eV, it missed the refractive index measured below the gap by 3% on average."}, "notes": ["The onsets share the error of HSE06's gap. In our tests on 44 magnetic insulators of 3d metals, HSE06 missed the measured gap, mostly an edge of absorption, by 0.7 eV on average, and was usually too wide.", "The remaining notes are on the crystal's structure and ground state.", "r²SCAN can choose the wrong magnetic order, or give one to a crystal that really has none."], "caution": "Some of these results are doubtful; see the notes after them.", "structure": {"cell": {"a": 5.399, "b": 5.606, "c": 9.152, "beta": 125.41}, "sites": [["Na", "4e", 0.2687, 0.059, 0.7531], ["Cu", "2a", 0, 0, 0], ["Mg", "2d", 0.5, 0, 0.5], ["F", "4e", 0.1437, 0.0331, 0.2429], ["F", "4e", 0.2573, 0.6911, 0.0536], ["F", "4e", 0.3624, 0.206, 0.0501]], "relaxed_in": "r²SCAN", "starting_structure": "a calculated one from the Alexandria database"}, "values": {"refractive_index_at_long_wavelengths": 1.39, "electronic_permittivity": 1.93, "refractive_index_at_589_nm": 1.4, "refractive_index_at_589_nm_by_polarisation": {"along b": 1.39, "at 18° from a": 1.39, "at 18° from c": 1.41}, "birefringence_at_long_wavelengths": 0.022, "birefringence_at_589_nm": 0.023, "abbe_number": 97, "onset_of_direct_absorption_at_1_per_μm_eV": 4.56, "onset_above_band_gap_eV": 0.16, "onset_of_direct_absorption_at_10_per_μm_eV": 7.48, "direct_absorption_at_589_nm_per_μm": 0, "efficiency_of_an_ideal_solar_cell_0.5_μm_thick_by_direct_absorption_percent": 0.0}, "ground_state": {"method": "r²SCAN", "program": "dft", "energy_above_hull_meV_per_atom": 20, "magnetic_order": "ferromagnetic", "kind_of_order_is_decided_in_this_method": false}, "notes_on_the_results": {"notes": ["Every transition is moved up by 3.33 eV, which makes the least direct gap 4.39 eV, as in HSE06. That is also its band gap.", "The transition across r²SCAN's least direct gap, at Γ, is forbidden or nearly so: its Kane energy 2|p|²/m is under 0.01 eV. No transition at that point up to 3.0 eV higher has a mean Kane energy of 1 eV.", "Some polarisation reaches 1 per μm at 4.50 eV, and at 4.60 eV all of them do, a spread of 0.10 eV. The first polarisation lies along b and the last perpendicular to the bc plane, 90° apart.", "Up to 11 eV, the mean ε₂, smoothed by 0.1 eV, has peaks of 0.62 at 7.6 eV, 0.58 at 9.2 eV and 0.56 at 9.6 eV.", "The shift exceeds the gap that it corrects, so the strength of the absorption near the edge is uncertain. Where that absorption is strong, the index is uncertain too, even at long wavelengths. In a magnet one shift for all transitions is crude, and those within an ion's own shell, which colour many such crystals, are missing.", "The remaining notes are on the crystal's structure and ground state.", "The magnetic order is undecided, since the lowest states are too close to rank with confidence.", "The gap depends on the order: in r²SCAN and on the same k-points, another state, with opposed spins and no net moment, has a gap that is 0.09 eV wider.", "Without a U, the gap in r²SCAN of a compound with moments on an open d shell can be several times too narrow."]}, "run_times": {"this_property": ["HSE06 single point with band energies (20 atoms, 36 k-points, bands at 7 k-points, spin-polarised): 54 s on 16 vCPUs (Intel Xeon).", "r²SCAN single point with independent-particle optics (20 atoms, 200 k-points, 100-point k-mesh for the optics, 143 bands, k·p interpolation between the k-points, spin-polarised): 57 s on 16 vCPUs (Intel Xeon).", "r²SCAN single point with independent-particle optics (20 atoms, 200 k-points, 1 k-point for the optics, 25 empty bands, spin-polarised): 61 s on 16 vCPUs (Intel Xeon).", "Together these used 46 vCPU-minutes."]}}